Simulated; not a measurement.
{"formula": "Ga4SnSb2Se", "space_group": "I-42m", "property": "point defect", "of": {"defect": "Se vacancy"}, "method": {"name": "HSE06 supercell at one k-point, with the atoms held where r²SCAN+rVV10 left them after a search in PBEsol, and corrected for its size", "program": "VASP 6.6.1, with our DFT code for the band gap and the permittivities, our DFT code for the step to the valence-band top, and pydefect 0.10.1 for the correction", "known_error": "Seven anion vacancies' levels were 0.5 eV from measured ones on average. Any check of this hybrid's levels against measurement, here or in the notes, used r²SCAN's step from the supercell's highest filled level to the valence-band top. None was repeated with the hybrid's own step, which is used here. That step is calculated in our DFT code, and is taken to be the same in VASP."}, "notes": ["The remaining notes are on the crystal's structure and ground state.", "The ground state's two gaps alone don't show whether spin–orbit coupling has inverted the bands.", "With spin–orbit coupling a gap in r²SCAN+rVV10 is usually too narrow, unless the bands are inverted, so it needn't be nearer the real one than the gap without."], "caution": "Some of these results are doubtful; see the notes after them.", "values": {"host_band_gap_eV": 0.67, "stable_charges": [2, 0, -2], "transition_levels": [{"charges": "+2/0", "above_valence_band_eV": 0.03, "below_conduction_band_eV": 0.64}, {"charges": "0/-2", "above_valence_band_eV": 0.54, "below_conduction_band_eV": 0.14}]}, "structure": {"cell": {"a": 6.032, "c": 12.081}, "sites": [["Ga", "8i", 0.2473, 0.2473, 0.3778], ["Sn", "2a", 0, 0, 0], ["Sb", "4d", 0, 0.5, 0.25], ["Se", "2b", 0, 0, 0.5]], "relaxed_in": "r²SCAN+rVV10", "starting_structure": "a calculated one from the Alexandria database"}, "ground_state": {"method": "r²SCAN+rVV10", "program": "our DFT code", "energy_above_hull_meV_per_atom": 47, "magnetic_order": "none"}, "notes_on_the_results": {"notes": ["Charges from +2 to −2 were calculated, in a supercell of 48 atoms whose images lie 11.3 Å apart. There, at one mean-value k-point, away from Γ, VASP relaxed 13 defect structures with PBEsol, and then, with r²SCAN+rVV10, the best at each charge that the defect held. A relaxation stops, often at its first step in the second functional, once it is predicted to gain under 4 meV more in the first or 8 meV in the second, and that gain is counted. One that runs out of steps may have up to 50 meV left. The size correction (after Kumagai and Oba) uses a static permittivity of 16.0 to 17.5 by axis, from our DFT code's perturbation theory with r²SCAN. That functional gives this crystal a direct gap of only 0.35 eV, so the permittivity is a rough one, from a coarse k-mesh that avoids the points of high symmetry.", "VASP then ran HSE06 on five of the defect's structures and on the perfect cell, with the atoms held. Those are the states that were stable in r²SCAN or might become so, and the hybrid hasn't tested any other charge. The valence-band top is the perfect cell's highest level, moved by HSE06's own step from its k-point to the true top, and the gap of 0.7 eV is HSE06's by our DFT code. These values leave out spin–orbit coupling, which narrows the ground state's gap by 0.12 eV. The step from the perfect cell's highest filled level to the valence-band top is 0.39 eV, by two HSE06 runs in our DFT code on r²SCAN+rVV10's structures: the perfect supercell at its one k-point, and the crystal's own cell on a k-mesh. Having only one k-point shifts that level, usually downwards through the exact exchange, and counting the step from it cancels that error.", "As the Fermi level rises through the gap, the defect's charge goes from +2 to 0, then −2. (+2/0) lies 0.03 eV above the valence-band top and 0.64 eV below the conduction-band bottom. It takes more than one electron at once (negative U), and there the charge +1 lies 0.30 eV higher. (0/−2) lies 0.54 eV above the valence-band top and 0.14 eV below the conduction-band bottom. It takes more than one electron at once (negative U), and there the charge −1 lies 0.29 eV higher.", "Counting from the valence-band top, the study from r²SCAN+rVV10's energies, in the same gap, has (0/−2) at 0.40 eV.", "At a charge of +2, its 4 nearest Ga (at first 2.57 Å away) move about 0.5 Å outwards. At a charge of 0, its 4 nearest Ga (at first 2.57 Å away) move by up to 0.5 Å outwards and 0.6 Å inwards. At a charge of −2, its 4 nearest Ga (at first 2.57 Å away) move about 0.55 Å inwards.", "That near the valence-band top, and at so high a charge, (+2/0) may not lie in the gap at all, given the error of the correction for the cell's size. That near the conduction-band bottom, and at so high a charge, (0/−2) may not lie in the gap at all, given the error of the correction for the cell's size.", "The remaining notes are on the crystal's structure and ground state.", "In r²SCAN+rVV10, a gap as narrow as this crystal's is often half the real one, or less."]}, "run_times": {"this_property": ["Our DFT code, r²SCAN single point, 2 runs (8 atoms): 7 s (75 k-points) and 12 s (200 k-points) on 4 vCPUs (AMD EPYC).", "Our DFT code, r²SCAN single point with band energies, 4 runs (8 atoms, 5×5×5 k-mesh): from 6 s (bands at 4 k-points) to 19 s (bands at 70 k-points) on 4 vCPUs, summing to 44 s.", "Our DFT code, HSE06 single point with band energies (8 atoms, 75 k-points, bands at 2 k-points): 41 s on 16 vCPUs (AMD EPYC).", "Our DFT code, r²SCAN DFPT permittivity and Born charges with their ground state (8 atoms, 75 k-points): 9.6 min on 4 vCPUs (AMD EPYC 9R45).", "Our DFT code, r²SCAN DFPT Γ-point phonons with their ground state (8 atoms, 75 k-points): 12 min on 16 vCPUs (AMD EPYC).", "pydefect, finite-size charge corrections, 18 runs: 2 s each on 4 vCPUs, summing to 36 s.", "Our DFT code, HSE06 single point of the perfect supercell for the step to the valence-band top (48 atoms, 1 k-point): 25 s on 16 vCPUs (Intel Xeon).", "Our DFT code, HSE06 single point with band edges for the step to the valence-band top (8 atoms, 100 k-points): 21 s on 16 vCPUs (Intel Xeon).", "Its runs, timed or not, include those on the perfect crystal, and the semilocal search for the defect's structures."]}}